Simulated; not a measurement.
{"property": "XPS core-level shifts at a defect", "host": "zinc-blende AlAs", "formula": "AlAs", "space_group": "F-43m", "defect": "an interstitial H", "symbol": "H_i(+1)", "charge": 1, "series": ["Core-level shifts of the host's atoms around an interstitial guest in zinc-blende AlAs"], "method": "Every value is calculated by DFT, and not measured, in the plane-wave PAW program VASP 6.6.1. The cell has 216 sites, on a lattice from r²SCAN in our DFT code, with one mean-value k-point, a cutoff of 320 eV and the PAW files Al_GW, As_GW and H. The start is the lowest state of this charge in an earlier search of many sites, shapes and spins, in r²SCAN and HSE06. Its relaxation is in the meta-GGA r²SCAN, as a closed shell. That state's bonds, charges and core levels are used to choose at most three atoms, within 5.5 Å of the defect. On that structure, r²SCAN, the screened hybrid HSE06 and the GGA PBEsol give each one's binding energy as the difference of two total energies (ΔSCF), without and with a whole core hole. Its electron leaves the cell, the valence electrons relax, and the atoms and the other core electrons are held. The hole has no spin, and there is no spin–orbit coupling. Such an energy holds a constant of the PAW file, so only its shift is given, from a reference in the same supercell. Our own code aligns each cell with the perfect one by its far atoms' core levels, and takes out the potential of a charged defect's images, as Kumagai and Oba's point charges (Phys. Rev. B 89, 195205) in the crystal's calculated static permittivity. Bader charges are from critic2, with the smooth valence density summed in the whole density's basins, so they can differ from all-electron ones. The warm-ups start from neutral atoms' density, which in a charged cell draws a harmless warning from VASP's mixer (BRMIX).", "definitions": "A positive shift is to a higher binding energy. It's that between two peaks of one sample, with one Fermi level, in the limit of few defects. A defect that moves the Fermi level also moves all the peaks together, which isn't counted. A charged defect's own potential is counted, with no screening by free carriers or by a nearby defect of the other sign. The initial-state part is from the Kohn–Sham core level in the ground state, and the screening part is the rest, which is negative where the electrons screen the hole better than at the reference. The final state is the one that an SCF with a closed shell reached, and there are no satellites, widths or intensities. Few atoms lie beside a dilute defect, so a shift doesn't show that its peak could be seen. A small v is a vacancy.", "lab_check": "This method missed its lab check, whose mark was a mean miss of 25%. On 36 shifts of a host's atom with one or two known bonds changed, r²SCAN's mean miss was 0.63 eV, or 56% of the measured shifts' mean size (59% in HSE06 and 52% in PBEsol). Of the 34 that were measured at 0.3 eV or more, it gave 33 the right sign and 1 almost no shift, but it gave the smaller shift of Si–H in silicon the wrong sign. All are lines of O, C, Si, Ge or As, so no metal's line was checked, and none was measured at a lone defect in a bulk crystal. They are of the same bond at a surface, at an interface or in a film, where its strain, screening and charge differ. Our shift was too large in 13 of the 14 where our defect was charged (mostly O–H), and too small in 15 of the 22 where it was neutral. On 6 shifts between two forms of a guest, mostly in heavily doped or implanted samples, r²SCAN's mean miss was 2.55 eV (89%), with every sign right. Most of that miss is from two shifts in SiO₂ between forms of opposite charge, which it made about 2.5 times too large.", "known_error": "In our tests in r²SCAN, a cell about twice as large moved 35 shifts at 16 charged defects by a mean 0.02 eV (1.5% of their mean size) and at most 0.08, and 12 shifts at 6 neutral ones by a mean 0.04 eV (6%) and at most 0.15, at a deep defect in silicon. A cutoff of 600 eV with harder PAW files for the light elements moved 20 shifts by a mean 0.01 eV (0.7%). Like atoms' core levels in the perfect cells differ by up to 0.04 eV, and mostly by under 0.01, so a shift of under 0.1 eV means little. Searching 61 defects again, with three times the random moves, found a lower state at 7 of their 183 stable charges (4%).", "notes": ["H has no core level.", "With one k-point, atoms that should be alike beside a deep defect in silicon can differ in their places and shifts, and the most shifted of them is the one given. This host has shown the same error.", "This PAW file for As freezes the shallow 3d shell that holds the hole, which can put its shifts off, above all beside O or F. ", "In our tests on a few gas molecules, the frozen core of this PAW file for Al put two Al 2p shifts a mean 0.15 eV (12%) off all-electron ΔSCF's in PySCF."], "lines": [{"line": "As 3d", "atom": "As2", "which": "an As that is bonded to H, and is on or near a site of its own, 1.5 Å from the nearest part of the defect", "neighbours_in_r²SCAN": "1 H at 1.54 Å and 3 Al at 2.48 Å", "Bader_charge_in_r²SCAN_e": -1.06, "against": "the line of As in the perfect crystal", "shift_eV": {"r²SCAN": 1.23, "HSE06": 1.26, "PBEsol": 1.07}, "agreement_between_methods": "The three methods agree on the sign. They span 0.19 eV, or 16% of their mean size.", "parts_in_r²SCAN_eV": {"initial_state": 1.2, "screening": 0.03}, "alignment_and_images_included_in_r²SCAN_eV": 0.23, "reference_sites_in_r²SCAN": [{"neighbours": "4 Al at 2.46 Å", "Bader_charge_e": -1.99}]}, {"line": "Al 2p", "atom": "Al3", "which": "the Al whose bonds the defect changes most, or one of several such, which is on or near a site of its own, 1.8 Å from the nearest part of the defect", "neighbours_in_r²SCAN": "1 H at 1.84 Å and 3 As at 2.40 Å", "Bader_charge_in_r²SCAN_e": 1.97, "against": "the line of Al in the perfect crystal", "shift_eV": {"r²SCAN": 0.82, "HSE06": 0.87, "PBEsol": 0.74}, "agreement_between_methods": "The three methods agree on the sign. They span 0.13 eV, or 16% of their mean size.", "parts_in_r²SCAN_eV": {"initial_state": 0.8, "screening": 0.02}, "alignment_and_images_included_in_r²SCAN_eV": 0.23, "reference_sites_in_r²SCAN": [{"neighbours": "4 As at 2.46 Å", "Bader_charge_e": 1.99}]}], "structure_in_r²SCAN": {"shape": "One H lies between the sites, with 1 As at 1.54 Å and 1 Al at 1.84 Å. Of the host's other atoms, these have drawn apart: As–Al from 2.46 to 3.38 Å.", "largest_force_eV_per_Å": 0.03, "triplet_above_the_closed_shell_at_this_structure_and_k_point_eV": 1.87, "nearest_and_most_shifted_atoms": {"columns": "atom, x, y and z (Å from the defect's middle), Bader charge (e), and initial-state shift (eV; Al 2p and As 3d) from its own site in the perfect crystal, or for one of the defect's own atoms from its reference", "rows": ["H1 0.000 0.000 0.000 -0.44 –", "As2 0.902 0.865 0.906 -1.06 +1.20", "Al3 -1.050 -1.090 -1.046 +1.97 +0.80", "Al4 2.181 2.143 -0.795 +1.99 +0.37", "Al5 -0.799 2.142 2.185 +1.99 +0.37", "Al6 2.177 -0.844 2.181 +1.99 +0.37", "As7 -2.220 0.656 -2.215 -1.98 +0.48", "As8 0.697 -2.258 -2.215 -1.98 +0.48", "As9 -2.219 -2.258 0.702 -1.98 +0.48", "As10 0.663 3.476 -2.170 -1.99 +0.32", "As11 -2.175 3.476 0.668 -1.99 +0.32", "As12 3.515 0.625 -2.171 -1.99 +0.32", "As13 -2.176 0.625 3.519 -1.99 +0.32", "As14 3.516 -2.216 0.666 -1.99 +0.32", "As15 0.662 -2.216 3.520 -1.99 +0.32", "Al16 -0.733 2.054 -3.612 +2.00 +0.34"]}, "primitive_cell_Å": ["2.8394 -2.8394 0.0000", "-2.8394 0.0000 -2.8393", "2.8394 2.8394 0.0000"], "supercell_matrix": [[-3, -6, -3], [-3, 0, 3], [-3, 0, -3]], "nearest_image_Å": 17}, "run_times": ["r²SCAN relaxation in VASP, with core levels and a triplet's single point (217 atoms): 630 s on 16 vCPUs (Intel Xeon).", "r²SCAN relaxation of the perfect cell in VASP, with core levels (216 atoms): 472 s on 16 vCPUs (AMD EPYC).", "r²SCAN single point in VASP, and its Bader charges in critic2, 2 runs (216 to 217 atoms): 317 to 361 s each on 16 vCPUs (AMD EPYC).", "r²SCAN single points without a core hole and with each, in VASP, from a semilocal warm-up, 3 runs (216 to 217 atoms): 641 to 926 s each on 16 vCPUs (AMD EPYC).", "HSE06 single point without a core hole, in VASP, from a semilocal warm-up, 2 runs (216 to 217 atoms): 947 to 1,086 s each on 16 vCPUs (AMD EPYC).", "HSE06 single point with a core hole, in VASP, from a semilocal warm-up, 4 runs (216 to 217 atoms): 1,301 to 1,848 s each on 16 vCPUs (AMD EPYC).", "PBEsol single points without a core hole and with each, in VASP, from a semilocal warm-up, 3 runs (216 to 217 atoms): 235 to 494 s each on 16 vCPUs (AMD EPYC).", "PBEsol single point without a core hole, in VASP, from a semilocal warm-up (216 atoms): 310 s on 16 vCPUs (AMD EPYC)."]}